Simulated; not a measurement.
{"formula": "SrCu2Au3", "space_group": "P6/mmm", "property": "electric field gradients and quadrupole couplings", "method": {"name": "r²SCAN", "program": "dft", "known_error": "These runs use's own PAW data, which differ from the ground state's."}, "notes": ["The gradients are for atoms at rest. Vzz is the tensor's principal value of largest size. A coupling is the size of eQVzz/h, for the isotope's tabulated quadrupole moment Q (Stone, IAEA, INDC(NDS)-0833, 2021).", "Spin–orbit coupling is left out, which can move the gradients at and beside Au. In our tests it moved some heavy elements' by next to nothing, and Bi's in Bi₂Se₃ by over half."], "caution": "Some of these results are doubtful; see the notes after them.", "structure": {"cell": {"a": 5.672, "c": 4.115}, "sites": [["Sr", "1a", 0, 0, 0], ["Cu", "2c", "1/3", "2/3", 0], ["Au", "3g", 0.5, 0, 0.5]], "relaxed_in": "r²SCAN", "starting_structure": "a calculated one from the Open Quantum Materials Database"}, "values": {"sites": {"Sr": {"Vzz_1e21_V_per_m2": 4.27, "asymmetry": 0.0, "isotope": "87Sr", "quadrupole_coupling_size_MHz": 31.5, "highest_NQR_line_MHz": 5.25}, "Cu": {"Vzz_1e21_V_per_m2": -3.64, "asymmetry": 0.0, "isotope": "63Cu", "quadrupole_coupling_size_MHz": 19.4, "highest_NQR_line_MHz": 9.69}, "Au": {"Vzz_1e21_V_per_m2": -20.4, "asymmetry": 0.89, "Vzz_axis": "at right angles to c", "isotope": "197Au", "quadrupole_coupling_size_MHz": 269, "highest_NQR_line_MHz": 151}}}, "ground_state": {"method": "r²SCAN", "program": "dft", "energy_above_hull_meV_per_atom": 46, "magnetic_order": "none"}, "notes_on_the_results": {"notes": ["By Löwdin's projections in the DFT code, Au's d orbitals hold 9.72 electrons, and dxy + dx²−y² − (dxz + dyz)/2 − dz² is +0.03, with z along the axis of Vzz. These counts move charge from anions to cations, so they compare only between sites with like neighbours, and to about 0.03 electron. A positive imbalance makes Vzz more positive, but uneven p orbitals, which aren't counted, often outweigh it.", "The gradient at Au is less sure than the known error says. Those of linear gold(I) were 11 to 38% too small, and those of square-planar gold(III) up to 1.9 mm/s off, most of all where the measured one is near zero.", "At Sr and Cu, a coarser mesh of k-points may change the gradient by up to a quarter, or by 0.04 × 10²¹ V/m² where it is small.", "Where the asymmetry is near 1, Vzz's sign and axis say little."]}, "run_times": {"this_property": ["r²SCAN single point with electric field gradients (6 atoms, 4,500 k-points): 76 s on 4 vCPUs (Intel Xeon).", "r²SCAN single point with electric field gradients on a coarser k-mesh as a check (6 atoms, 1,936 k-points): 22 s on 4 vCPUs (Intel Xeon).", "r²SCAN single point (6 atoms, 972 k-points): 19 s on 4 vCPUs (AMD EPYC).", "Together these used 7.8 vCPU-minutes."]}}